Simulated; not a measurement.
{"formula": "FeP4", "space_group": "C2/c", "property": "band gap", "method": {"name": "HSE06, without phonons or spin–orbit coupling, but for the values that name the coupling", "program": "dft", "known_error": "In our tests on eight compounds of Cr, Fe, Co or Ni without moments, HSE06's gap was always wider than the measured one, by 0.5 to 2.3 eV, about as much as it lay above plain r²SCAN's."}, "notes": ["If this gap lies between the filled and the empty d levels of Fe, HSE06 may overstate it, since in pyrite it sets such levels over 1 eV farther apart than GW does (Zhang and Jiang, 2021, Front. Chem. 9, 747972).", "Coordinates of k are in the reciprocal axes of the conventional cell.", "The remaining notes are on the crystal's structure and ground state.", "A crystal with this formula and space group has been made, but this one began from another, predicted structure, and needn't have the same arrangement of atoms."], "structure": {"cell": {"a": 5.042, "b": 10.379, "c": 16.743, "beta": 97.46}, "sites": [["Fe", "4e", 0, 0.0099, 0.25], ["Fe", "8f", 0.1708, 0.1647, 0.5847], ["P", "8f", 0.0305, 0.4828, 0.4342], ["P", "8f", 0.0592, 0.1779, 0.4501], ["P", "8f", 0.1053, 0.0079, 0.8842], ["P", "8f", 0.1334, 0.3116, 0.9004], ["P", "8f", 0.2123, 0.3424, 0.7727], ["P", "8f", 0.2145, 0.3532, 0.278]], "relaxed_in": "r²SCAN", "starting_structure": "a guess, made by putting other elements into another crystal's structure, and relaxing or resizing it with learned potentials"}, "values": {"band_gap_eV": 1.59, "gap_type": "indirect, but nearly direct", "valence_top_at": "zone-boundary point k = (0, 1, 0)", "conduction_bottom_at": "Γ", "least_direct_gap_eV": 1.61, "least_direct_gap_at": "zone-boundary point k = (0, 1, 0)", "band_gap_with_spin_orbit_eV": 1.59}, "measured": ["Measured on FeP4 (monoclinic, P21/c): band gap 0.32 eV (300 K, thermal gap, twice the resistivity activation energy, resistivity vs temperature)."], "ground_state": {"method": "r²SCAN", "program": "dft", "energy_above_hull_meV_per_atom": 0, "band_gap_eV": 1.09, "magnetic_order": "none"}, "notes_on_the_results": {"notes": ["Spin–orbit coupling doesn't change the gap in r²SCAN on this structure, and so is taken not to change HSE06's."]}, "run_times": {"this_property": ["HSE06 single point with band energies (30 atoms, 45 k-points, bands at 7 k-points): 58 s on 32 vCPUs (AMD EPYC).", "r²SCAN+SOC single point with band energies (30 atoms, 30 k-points, with a search for the band edges over many further k-points): 61 s on 16 vCPUs (AMD EPYC).", "Together these used 47 vCPU-minutes.", "Of these, the runs added for a study of the band edges with spin–orbit coupling (methods run: r²SCAN+SOC) used 16 vCPU-minutes.", "A calculation may also rest on runs that weren't added for it."]}}